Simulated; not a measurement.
{"formula": "TmZn", "space_group": "Pm-3m", "property": "optical response and colour of a metal", "method": {"name": "r²SCAN", "program": "our DFT code", "known_error": "In our tests on 21 metals, its reflectance near 633 nm missed the measured one by 4 percentage points in the median, but by 19 to 28 in copper, TiN and AuAl₂, and in an earlier test by 38 in VN."}, "notes": ["The spectrum is that of independent particles, without local fields or spin–orbit coupling. The free electrons' damping isn't calculated, but taken as 0.1 eV. The transitions between bands are smeared by 0.1 eV, and their lifetimes, which would smooth peaks and dips, are left out.", "A reflectance is a flat surface's at normal incidence, and the colour is that of its mirror reflection in daylight. They and ε are means over polarisations. The film is free-standing and has that mean ε, and the sunlight is AM1.5G. The sphere is far smaller than the wavelength, and a value for a range is a mean over photon energy.", "The 4f electrons of Tm are held in the core, so every transition from or to them is missing.", "The lowest plasmon is taken as the first energy at which ε₁ rises through zero with an ε₂ under 2, or under 5 if that zero is sharp. The strongest peak of energy loss can lie far higher. Over 8 eV ε₁ often grazes zero, so the plasmon can be many eV wide, and another zero could have counted. Its energy hasn't been tested against measurement.", "The remaining notes are on the crystal's structure and ground state.", "Tm is calculated as trivalent, with its 4f electrons held in the core, so their moment and levels are left out. Its PAW file is pslibrary's, regenerated with an added f projector that was set by agreement with VASP."], "values": {"unscreened_plasma_energy_of_free_electrons_eV": 4.84, "lowest_plasmon_eV": 13.34, "interband_onset_eV": null, "reflectance_percent": {"450 nm": 49, "550 nm": 52, "633 nm": 50, "650 nm": 51}, "permittivity_at_633_nm": {"ε1": 2.0, "ε2": 18}, "interband_ε2": {"0.5 eV": 7.1, "0.75 eV": 9.2, "1 eV": 11, "1.25 eV": 19, "1.5 eV": 19, "2 eV": 18, "3 eV": 14, "5 eV": 5.1}, "colour_CIELAB": {"L*": 77, "a*": -2, "b*": 2, "C*": 2}, "sunlight_absorbed_by_an_opaque_piece_percent": 46, "daylight_through_a_10_nm_film_percent": 25, "absorption_of_a_small_sphere_in_water_um2_per_um3": {"400 to 700 nm": 16, "700 to 1350 nm": 6.9}, "mean_interband_ε2_from_800_to_2500_nm": 13}, "structure": {"cell": {"a": 3.49}, "sites": [["Tm", "1a", 0, 0, 0], ["Zn", "1b", 0.5, 0.5, 0.5]], "relaxed_in": "r²SCAN", "starting_structure": "a measured one from the Crystallography Open Database"}, "ground_state": {"method": "r²SCAN", "program": "our DFT code", "energy_above_hull_meV_per_atom": 0, "magnetic_order_without_4f_moments": "none"}, "notes_on_the_results": {"notes": ["The mean ε₁ first rises through zero at 1.00 eV, but with an ε₂ of 13 that is too damped to count as a plasmon. The lowest zero that is sharp, or has little loss, is the plasmon at 13.34 eV.", "Up to 8 eV, the mean ε₂ of the transitions between bands has local peaks of 19 at 1.7 eV and 6.7 at 7.2 eV. It is already over 1 at 0.3 eV, the lowest energy that is looked at, so no onset is given. A clear window, in which it stays under 1 just above the plasmon, is looked for only where the plasmon lies under 5 eV.", "Between 0.5 and 5 eV, a small sphere of it in water absorbs with its most prominent peak at 0.96 eV, where its cross-section for each volume is 7.9 μm² per μm³ and ε is −2.6 + 13i. By 5 eV that cross-section has risen further, to 105. The sphere's plasmon needs ε₁ near −3.5 and a small ε₂."]}, "run_times": {"this_property": ["Our DFT code, r²SCAN single point with independent-particle optics (2 atoms, 1,372 k-points, 18 empty bands): 12 s on 4 vCPUs (AMD EPYC)."]}}